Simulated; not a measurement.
{"formula": "Y3Ru4Al12", "space_group": "P6_3/mmc", "property": "surface energy and work function", "of": {"face": "(1 0 -1 1)", "terminations": ["4 Al, with 2 Al at 0.40 Å beneath it as cut", "Al, with Al at 0.36 Å and 2 Y at 0.60 Å beneath it as cut"]}, "method": {"name": "r²SCAN on a slab", "program": "dft", "known_error": "In our r²SCAN tests on four faces of Fe and Ni, work functions were 0.25 to 1.0 eV too low, and Fe's mean surface energy matched measurement; other magnets' are untested."}, "notes": ["The slab was started in the crystal's magnetic order, and no other was tried at the face.", "The surface stress is rough: in our test on one face of a metal, it went from 0.8 to 1.9 N/m with the mesh and the thickness.", "The cut breaks 18.7 Y–Al (2.94 to 3.19 Å), 14.0 Al–Al (2.72 to 3.30 Å), 13.1 Ru–Al (2.38 to 2.67 Å), 5.6 Y–Ru (3.35 Å) and 1.9 Y–Y (3.69 Å) bonds per nm², for the two new faces together.", "The slab's two sides differ, so its energy and stress are their means, and any pair of numbers is in the order of the terminations.", "The slab is bare and stoichiometric. A learned potential (PET-OMat) chose its cut and starting positions, from which r²SCAN relaxed it, with its middle held. A reconstruction may have been missed, and no other thickness was tried."], "caution": "The crystal's structure or ground state is in some doubt; see the notes after the results.", "structure": {"cell": {"a": 8.773, "c": 9.513}, "sites": [["Y", "6h", 0.1933, 0.3866, 0.25], ["Ru", "2a", 0, 0, 0], ["Ru", "6g", 0.5, 0, 0], ["Al", "2b", 0, 0, 0.25], ["Al", "4f", "1/3", "2/3", 0.0082], ["Al", "6h", 0.5611, 0.1222, 0.25], ["Al", "12k", 0.1624, 0.3248, 0.5766]], "relaxed_in": "r²SCAN", "starting_structure": "a calculated one from the Materials Cloud three-dimensional crystals database, as copied in the data set Massive Atomic Diversity", "slab": {"atoms": 76, "thickness_A": 11.9, "surface_cell": {"a": 8.77, "b": 12.94, "gamma": 70.2}}}, "values": {"mean_surface_energy_J_per_m2": 1.87, "work_function_eV": [4.03, 3.68], "mean_tensile_surface_stress_averaged_over_directions_N_per_m": 1.7, "outer_atoms_move_out_from_slab_middle_A": [{"Al": {"least": -0.23, "greatest": 0.05}}, {"Al": -0.15}]}, "ground_state": {"method": "r²SCAN", "program": "dft", "energy_above_hull_meV_per_atom": 0, "magnetic_order": "ferromagnetic", "kind_of_order_is_decided_in_this_method": false}, "notes_on_the_results": {"notes": ["Another cut of this face gives 1.83 J/m², as the mean of its two sides.", "The remaining notes are on the crystal's structure and ground state.", "The magnetic order is undecided, since a rougher run with opposed spins, which are slight within the atomic spheres, ended near or below parallel spins and wasn't followed up. DFT often gives a metal weak moments that the real one lacks, so this one's may not be real."]}, "run_times": {"this_property": ["The learned potential PET-OMat, first guess at the structure, which DFT may not use (38 atoms): 10 s on 4 vCPUs (AMD EPYC).", "The learned potential PET-OMat, screening and relaxations of candidate slabs, 4 runs: from 31 s (at most 96 atoms, 1 face) to 3.0 min (at most 200 atoms, 9 faces) on 16 vCPUs, summing to 6.3 min.", "r²SCAN relaxation in a fixed cell, 5 runs (76 atoms, spin-polarised, cell with vacuum): from 3.2 min (20 k-points, 5 steps) to 9.8 min (15 k-points, 8 steps) on 16 vCPUs (AMD EPYC), summing to 29 min.", "r²SCAN single point, 8 runs (spin-polarised): from 47 s (38 atoms, 7×7×7 k-mesh) to 8.5 min (76 atoms, 42 k-points, cell with vacuum) on 16 vCPUs (AMD EPYC), summing to 41 min.", "Together these used 21 vCPU-hours.", "These runs were for 5 cuts of its faces together."]}}